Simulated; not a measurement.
{"material": "amorphous Si₀.₈Ga₀.₂O₁.₉ on GaAs", "family": "amorphous insulators on silicon, germanium and other cubic channels", "design": {"channel": "GaAs", "host": "Si", "guest": "Ga", "share": 0.2, "nitrogen": 0}, "what": "one periodic stack of amorphous Si₀.₈Ga₀.₂O₁.₉ and GaAs(001), with two interfaces", "formula": "Ga58As40O107Si40", "method": "A stack is periodic, with two abrupt interfaces on GaAs(001), and has no native oxide, interlayer, hydrogen or fixed charge. Both of the channel's faces end in Ga. The insulator has just enough extra anions to take the electrons of the faces' cut bonds. The insulator was melted and quenched between the faces by the learned potential PET-MAD, with every mass set to 25 u, under restraints that keep the channel whole, its back bonds free of anions, the anions apart and the film unpolarised. Then r²SCAN relaxed it for up to about eight steps at one k-point, with the channel's inner planes held, and lined up the two sides by the potentials at their atoms. The insulator's edges are medians over 6 cells of the glass alone, which PET-MAD quenched and r²SCAN relaxed. They are from PBE0 with 1/ε∞ of exact exchange, in one snapshot of PET-MAD's zero-point and 300 K vibrations. The channel's edges are HSE06's at r²SCAN's lattice, with the valence edge raised as spin–orbit coupling raises r²SCAN's. The code is our DFT code, but for the channel's lattice and spin–orbit shift and the glass's ε∞, which are VASP's.", "check_against_measurements": {"summary": "This method failed its check, against internal photoemission from one group on 12 channels and photoemission from seven groups on silicon. Between channels, a change in the insulator's conduction edge over the channel's valence edge was 0.68 eV off (root mean square), where 0.5 was allowed and predicting no change gives 0.70. A change of insulator was 0.69 eV off for electrons, against 0.64, and 0.87 for holes, against 0.92. Without silica, both were about twice as far off as predicting no change. Against internal photoemission, the conduction edges of insulators other than silica lay 0.5 eV too low on silicon, on average, and 0.5 eV too high on germanium. Barriers for holes were 0.7 eV too high on average, and Al₂O₃'s and HfO₂'s on silicon 0.9 to 2.3 eV too high. Nine of the alloy channels weren't compared, SiGe among them. The channel's gap, which the barrier for electrons subtracts, is unchecked, as are the density, the permittivity and the bonds.", "properties": {}}, "caveats": ["The potential feels no long-range field, and it sets where the ions near the interface end up, and so the interface's dipole. Melting eight pairs again in r²SCAN moved their mean barriers by up to 0.7 eV, and the standard errors leave that out.", "A stack has a gap if r²SCAN gives it over 0.3 eV at its one k-point. The others are averaged in, and the mean is unsound if they are the majority.", "By our own rule, a cell is partly crystallised if its cations' strongest Bragg peak is over half a perfect crystal's. Glassy ones have 0.15 to 0.4 of it, and some lie between.", "The hybrid's gaps of these glasses can miss those of real films by about 2 eV either way. Silica's is 9.9 eV against a measured 8.9 (Afanas'ev and Stesmans, 2000)."], "this_stack": {"electron_barrier_ev": 2.547, "hole_barrier_ev": 4.443, "r2scan_gap_at_one_k_point_ev": 1.748}, "mean_of_all_stacks": {"electron_barrier_ev": 2.78, "hole_barrier_ev": 4.208, "percent_with_a_gap": 90.0}, "partly_crystallised": false, "strongest_bragg_peak_of_the_cations": 0.227, "mean_atom_of_the_channel_faces": {"bonds_to_insulator_anions": 2.125, "bonds_to_insulator_cations": 0.062, "bonds_along_the_face": 0.0, "share_with_under_four_bonds": 0.062}, "largest_force_left_ev_angstrom": 0.033, "quench_ps": 14.1, "structure_from_learned_potential": {"lattice_angstrom": [[11.336, 0.0, 0.0], [0.0, 11.336, 0.0], [0.0, 0.0, 33.408]], "sites_fractional": [["Ga", 0.9668, 0.0085, 0.4282], ["Ga", 0.2735, 0.2486, 0.4169], ["Ga", 0.9791, 0.4579, 0.4322], ["Ga", 0.2254, 0.784, 0.4372], ["Ga", 0.5351, 0.0363, 0.423], ["Ga", 0.7441, 0.2549, 0.4248], ["Ga", 0.4934, 0.5153, 0.4153], ["Ga", 0.7406, 0.7189, 0.4241], ["As", 0.1234, 0.3699, 0.3842], ["As", 0.3893, 0.1198, 0.3767], ["As", 0.1044, 0.8785, 0.3856], ["As", 0.3628, 0.6527, 0.3839], ["As", 0.6238, 0.3795, 0.3808], ["As", 0.8708, 0.1375, 0.3807], ["As", 0.6358, 0.8757, 0.3844], ["As", 0.8805, 0.6067, 0.3854], ["Ga", 0.0021, 0.2538, 0.3389], ["Ga", 0.2454, 0.9931, 0.3406], ["Ga", 0.9988, 0.745, 0.3411], ["Ga", 0.2509, 0.5081, 0.3422], ["Ga", 0.5037, 0.2531, 0.337], ["Ga", 0.7519, 0.0006, 0.3398], ["Ga", 0.5015, 0.7561, 0.3407], ["Ga", 0.7524, 0.4997, 0.339], ["As", 0.125, 0.125, 0.2969], ["As", 0.375, 0.375, 0.2969], ["As", 0.125, 0.625, 0.2969], ["As", 0.375, 0.875, 0.2969], ["As", 0.625, 0.125, 0.2969], ["As", 0.875, 0.375, 0.2969], ["As", 0.625, 0.625, 0.2969], ["As", 0.875, 0.875, 0.2969], ["Ga", 0.0, 0.0, 0.2545], ["Ga", 0.25, 0.25, 0.2545], ["Ga", 0.0, 0.5, 0.2545], ["Ga", 0.25, 0.75, 0.2545], ["Ga", 0.5, 0.0, 0.2545], ["Ga", 0.75, 0.25, 0.2545], ["Ga", 0.5, 0.5, 0.2545], ["Ga", 0.75, 0.75, 0.2545], ["As", 0.125, 0.375, 0.2121], ["As", 0.375, 0.125, 0.2121], ["As", 0.125, 0.875, 0.2121], ["As", 0.375, 0.625, 0.2121], ["As", 0.625, 0.375, 0.2121], ["As", 0.875, 0.125, 0.2121], ["As", 0.625, 0.875, 0.2121], ["As", 0.875, 0.625, 0.2121], ["Ga", 0.0, 0.25, 0.1697], ["Ga", 0.25, 0.0, 0.1697], ["Ga", 0.0, 0.75, 0.1697], ["Ga", 0.25, 0.5, 0.1697], ["Ga", 0.5, 0.25, 0.1697], ["Ga", 0.75, 0.0, 0.1697], ["Ga", 0.5, 0.75, 0.1697], ["Ga", 0.75, 0.5, 0.1697], ["As", 0.125, 0.125, 0.1272], ["As", 0.375, 0.375, 0.1272], ["As", 0.125, 0.625, 0.1272], ["As", 0.375, 0.875, 0.1272], ["As", 0.625, 0.125, 0.1272], ["As", 0.875, 0.375, 0.1272], ["As", 0.625, 0.625, 0.1272], ["As", 0.875, 0.875, 0.1272], ["Ga", 0.0064, 0.999, 0.0865], ["Ga", 0.2516, 0.25, 0.0853], ["Ga", 0.998, 0.501, 0.084], ["Ga", 0.255, 0.7421, 0.0842], ["Ga", 0.5001, 0.002, 0.0833], ["Ga", 0.7492, 0.2534, 0.0834], ["Ga", 0.5003, 0.4955, 0.0818], ["Ga", 0.7535, 0.7457, 0.0882], ["As", 0.1281, 0.3748, 0.0421], ["As", 0.3751, 0.135, 0.0391], ["As", 0.135, 0.8779, 0.0449], ["As", 0.3667, 0.6111, 0.0386], ["As", 0.6306, 0.377, 0.0365], ["As", 0.8914, 0.1339, 0.0462], ["As", 0.6362, 0.8701, 0.0474], ["As", 0.8656, 0.6255, 0.042], ["Ga", 0.0296, 0.2324, 0.9966], ["Ga", 0.2343, 0.0201, 0.9994], ["Ga", 0.9875, 0.767, 0.0082], ["Ga", 0.267, 0.4517, 0.9891], ["Ga", 0.4988, 0.2601, 0.9925], ["Ga", 0.7811, 0.986, 0.0114], ["Ga", 0.5111, 0.7395, 0.0084], ["Ga", 0.726, 0.534, 0.9927], ["O", 0.3623, 0.7242, 0.7985], ["Si", 0.8938, 0.8976, 0.7476], ["Si", 0.5134, 0.8969, 0.5008], ["O", 0.6819, 0.3253, 0.5043], ["O", 0.248, 0.1998, 0.8244], ["O", 0.5415, 0.7316, 0.5977], ["O", 0.2442, 0.2311, 0.6595], ["Si", 0.4758, 0.0359, 0.8315], ["O", 0.4667, 0.9865, 0.4672], ["Si", 0.1624, 0.7177, 0.5621], ["O", 0.5224, 0.5016, 0.9044], ["O", 0.0597, 0.6831, 0.9691], ["O", 0.3263, 0.2978, 0.568], ["Ga", 0.6325, 0.6109, 0.922], ["Si", 0.1293, 0.7481, 0.9337], ["O", 0.9307, 0.6442, 0.653], ["Ga", 0.8393, 0.5701, 0.5631], ["O", 0.5697, 0.9386, 0.8477], ["O", 0.7108, 0.1716, 0.6025], ["Si", 0.7722, 0.2345, 0.6407], ["O", 0.0545, 0.0534, 0.47], ["O", 0.925, 0.2537, 0.8678], ["Si", 0.7178, 0.0869, 0.7174], ["Ga", 0.7617, 0.6511, 0.6499], ["O", 0.05, 0.457, 0.7344], ["Si", 0.6509, 0.1125, 0.9391], ["O", 0.4845, 0.1965, 0.6111], ["Si", 0.3032, 0.2055, 0.8692], ["Si", 0.5549, 0.6338, 0.4878], ["O", 0.5512, 0.1399, 0.8091], ["Si", 0.5737, 0.481, 0.7749], ["O", 0.9262, 0.0569, 0.9176], ["O", 0.4361, 0.8651, 0.9037], ["O", 0.8016, 0.7867, 0.7441], ["O", 0.6013, 0.6408, 0.9782], ["O", 0.2558, 0.161, 0.4615], ["O", 0.1043, 0.6859, 0.6069], ["Si", 0.1988, 0.5426, 0.8874], ["O", 0.5581, 0.4404, 0.729], ["O", 0.8821, 0.2969, 0.5399], ["O", 0.7782, 0.1387, 0.677], ["Ga", 0.2182, 0.1811, 0.5677], ["O", 0.665, 0.1958, 0.7435], ["Ga", 0.5769, 0.5834, 0.5806], ["O", 0.2789, 0.0557, 0.6001], ["O", 0.4374, 0.8578, 0.737], ["O", 0.5193, 0.4323, 0.578], ["O", 0.5833, 0.137, 0.5398], ["O", 0.2441, 0.9135, 0.4687], ["O", 0.8862, 0.7231, 0.5716], ["O", 0.8254, 0.5088, 0.5144], ["O", 0.4442, 0.8621, 0.9829], ["Si", 0.9233, 0.4492, 0.7568], ["Si", 0.2587, 0.3724, 0.6613], ["Si", 0.5905, 0.1118, 0.5883], ["O", 0.383, 0.9639, 0.8032], ["O", 0.6363, 0.9833, 0.9191], ["O", 0.0725, 0.8006, 0.5358], ["O", 0.5081, 0.8444, 0.663], ["Si", 0.3613, 0.8744, 0.9444], ["O", 0.2188, 0.649, 0.4654], ["O", 0.6276, 0.3653, 0.7984], ["Si", 0.1718, 0.5452, 0.494], ["O", 0.3698, 0.3257, 0.8857], ["Si", 0.3871, 0.3971, 0.4802], ["O", 0.9287, 0.3883, 0.8012], ["O", 0.0133, 0.9029, 0.7174], ["O", 0.0186, 0.1801, 0.8035], ["Si", 0.5849, 0.222, 0.5008], ["O", 0.984, 0.9076, 0.7866], ["O", 0.7073, 0.0962, 0.9826], ["O", 0.3828, 0.3996, 0.6382], ["O", 0.1857, 0.2973, 0.7616], ["O", 0.277, 0.7919, 0.5705], ["Si", 0.4864, 0.9349, 0.6995], ["O", 0.0718, 0.8793, 0.9267], ["O", 0.6554, 0.9136, 0.5042], ["Si", 0.949, 0.8454, 0.5546], ["O", 0.6598, 0.5999, 0.7748], ["Ga", 0.6949, 0.4148, 0.7035], ["O", 0.2936, 0.5174, 0.9246], ["O", 0.4541, 0.5136, 0.7982], ["O", 0.8171, 0.016, 0.7424], ["O", 0.821, 0.977, 0.4503], ["O", 0.7308, 0.5959, 0.7006], ["O", 0.6392, 0.7534, 0.8962], ["O", 0.8298, 0.3798, 0.7299], ["Si", 0.6533, 0.226, 0.7912], ["O", 0.5327, 0.1889, 0.9452], ["O", 0.4586, 0.2887, 0.4992], ["O", 0.6219, 0.616, 0.4438], ["O", 0.2126, 0.849, 0.7614], ["O", 0.2595, 0.4297, 0.4968], ["O", 0.2163, 0.0554, 0.5289], ["O", 0.8997, 0.2713, 0.6221], ["Si", 0.1936, 0.0442, 0.4794], ["Si", 0.1004, 0.9344, 0.7572], ["Si", 0.5929, 0.8394, 0.6239], ["O", 0.9593, 0.4664, 0.5859], ["Si", 0.9988, 0.9801, 0.9499], ["O", 0.7283, 0.8051, 0.6387], ["O", 0.0805, 0.0756, 0.9768], ["O", 0.1587, 0.0647, 0.7618], ["Si", 0.1867, 0.4298, 0.7444], ["O", 0.9804, 0.2694, 0.9382], ["O", 0.857, 0.3491, 0.4569], ["Si", 0.9592, 0.316, 0.5807], ["O", 0.746, 0.1963, 0.9141], ["O", 0.4532, 0.9317, 0.5419], ["Si", 0.7671, 0.647, 0.7465], ["O", 0.0456, 0.498, 0.4791], ["O", 0.4638, 0.521, 0.4776], ["O", 0.2902, 0.9961, 0.9496], ["O", 0.1242, 0.6615, 0.8949], ["O", 0.7818, 0.2, 0.8109], ["Ga", 0.3468, 0.1181, 0.6453], ["O", 0.2667, 0.7657, 0.9442], ["O", 0.2352, 0.5334, 0.7732], ["O", 0.8004, 0.7579, 0.4727], ["O", 0.1129, 0.4261, 0.8891], ["O", 0.6196, 0.6119, 0.5287], ["O", 0.9745, 0.9106, 0.5979], ["Si", 0.1152, 0.3109, 0.9181], ["O", 0.5882, 0.9761, 0.6044], ["Si", 0.8855, 0.1917, 0.9086], ["O", 0.3934, 0.0349, 0.687], ["O", 0.1824, 0.2006, 0.8971], ["O", 0.2696, 0.4289, 0.7055], ["O", 0.1712, 0.5912, 0.5404], ["O", 0.8733, 0.922, 0.5248], ["Si", 0.3506, 0.8501, 0.7754], ["O", 0.1734, 0.3355, 0.9612], ["Si", 0.1536, 0.1849, 0.7883], ["O", 0.6987, 0.3487, 0.6551], ["Si", 0.43, 0.3388, 0.5973], ["Ga", 0.3064, 0.9437, 0.5597], ["O", 0.4007, 0.1005, 0.8676], ["O", 0.0816, 0.2546, 0.5736], ["O", 0.3792, 0.3729, 0.432], ["Ga", 0.0448, 0.5413, 0.6263], ["O", 0.728, 0.5623, 0.6044], ["O", 0.4097, 0.3835, 0.966], ["Si", 0.4115, 0.4273, 0.9176], ["Si", 0.9097, 0.2574, 0.8195], ["Ga", 0.9695, 0.7766, 0.6256], ["O", 0.7601, 0.5267, 0.9402], ["O", 0.8861, 0.5862, 0.7625], ["Si", 0.7867, 0.8928, 0.4872], ["O", 0.9088, 0.9069, 0.9809], ["O", 0.4875, 0.7595, 0.4864], ["O", 0.6124, 0.9955, 0.7092], ["O", 0.6243, 0.1662, 0.4554], ["Si", 0.8167, 0.3714, 0.5052], ["Si", 0.5749, 0.879, 0.8922], ["O", 0.2769, 0.5571, 0.8478], ["O", 0.1462, 0.4351, 0.641], ["Si", 0.3324, 0.585, 0.8038]]}, "structure_after_r2scan": {"lattice_angstrom": [[11.336, 0.0, 0.0], [0.0, 11.336, 0.0], [0.0, 0.0, 33.408]], "sites_fractional": [["Ga", 0.9569, 0.0088, 0.426], ["Ga", 0.269, 0.2466, 0.4162], ["Ga", 0.9743, 0.4519, 0.4304], ["Ga", 0.22, 0.7878, 0.4376], ["Ga", 0.529, 0.0281, 0.4209], ["Ga", 0.7364, 0.2477, 0.4237], ["Ga", 0.4901, 0.5142, 0.4153], ["Ga", 0.7393, 0.7192, 0.4238], ["As", 0.1209, 0.3683, 0.3834], ["As", 0.3863, 0.1195, 0.376], ["As", 0.1005, 0.8796, 0.3854], ["As", 0.3606, 0.6531, 0.3844], ["As", 0.6203, 0.3787, 0.3812], ["As", 0.8656, 0.1376, 0.3786], ["As", 0.6364, 0.8738, 0.383], ["As", 0.8787, 0.6055, 0.3856], ["Ga", 0.0013, 0.2531, 0.338], ["Ga", 0.2433, 0.9924, 0.3404], ["Ga", 0.9969, 0.7436, 0.3409], ["Ga", 0.2505, 0.5073, 0.3423], ["Ga", 0.5021, 0.2523, 0.3368], ["Ga", 0.7505, 0.9989, 0.3386], ["Ga", 0.5005, 0.7542, 0.3405], ["Ga", 0.751, 0.4989, 0.3391], ["As", 0.125, 0.125, 0.2969], ["As", 0.375, 0.375, 0.2969], ["As", 0.125, 0.625, 0.2969], ["As", 0.375, 0.875, 0.2969], ["As", 0.625, 0.125, 0.2969], ["As", 0.875, 0.375, 0.2969], ["As", 0.625, 0.625, 0.2969], ["As", 0.875, 0.875, 0.2969], ["Ga", 0.0, 0.0, 0.2545], ["Ga", 0.25, 0.25, 0.2545], ["Ga", 0.0, 0.5, 0.2545], ["Ga", 0.25, 0.75, 0.2545], ["Ga", 0.5, 0.0, 0.2545], ["Ga", 0.75, 0.25, 0.2545], ["Ga", 0.5, 0.5, 0.2545], ["Ga", 0.75, 0.75, 0.2545], ["As", 0.125, 0.375, 0.2121], ["As", 0.375, 0.125, 0.2121], ["As", 0.125, 0.875, 0.2121], ["As", 0.375, 0.625, 0.2121], ["As", 0.625, 0.375, 0.2121], ["As", 0.875, 0.125, 0.2121], ["As", 0.625, 0.875, 0.2121], ["As", 0.875, 0.625, 0.2121], ["Ga", 0.0, 0.25, 0.1697], ["Ga", 0.25, 0.0, 0.1697], ["Ga", 0.0, 0.75, 0.1697], ["Ga", 0.25, 0.5, 0.1697], ["Ga", 0.5, 0.25, 0.1697], ["Ga", 0.75, 0.0, 0.1697], ["Ga", 0.5, 0.75, 0.1697], ["Ga", 0.75, 0.5, 0.1697], ["As", 0.125, 0.125, 0.1272], ["As", 0.375, 0.375, 0.1272], ["As", 0.125, 0.625, 0.1272], ["As", 0.375, 0.875, 0.1272], ["As", 0.625, 0.125, 0.1272], ["As", 0.875, 0.375, 0.1272], ["As", 0.625, 0.625, 0.1272], ["As", 0.875, 0.875, 0.1272], ["Ga", 0.0058, 0.9996, 0.0863], ["Ga", 0.252, 0.2491, 0.0853], ["Ga", 0.9964, 0.5028, 0.0843], ["Ga", 0.2549, 0.7415, 0.0839], ["Ga", 0.4989, 0.002, 0.0833], ["Ga", 0.7482, 0.2538, 0.0832], ["Ga", 0.499, 0.4955, 0.0817], ["Ga", 0.7516, 0.7469, 0.0879], ["As", 0.1229, 0.3717, 0.0433], ["As", 0.3718, 0.132, 0.0383], ["As", 0.1315, 0.8754, 0.0446], ["As", 0.3621, 0.6071, 0.0384], ["As", 0.6269, 0.3745, 0.0359], ["As", 0.8883, 0.1329, 0.0456], ["As", 0.6322, 0.8695, 0.0467], ["As", 0.8614, 0.6226, 0.042], ["Ga", 0.0271, 0.2299, 0.996], ["Ga", 0.2292, 0.0162, 0.9991], ["Ga", 0.9828, 0.7642, 0.0085], ["Ga", 0.2578, 0.4443, 0.9899], ["Ga", 0.4934, 0.2565, 0.9921], ["Ga", 0.7767, 0.9851, 0.0111], ["Ga", 0.5066, 0.7366, 0.0087], ["Ga", 0.7215, 0.5308, 0.9926], ["O", 0.3522, 0.7161, 0.7952], ["Si", 0.8794, 0.8921, 0.7469], ["Si", 0.4942, 0.887, 0.4963], ["O", 0.6718, 0.3238, 0.4996], ["O", 0.2302, 0.1971, 0.825], ["O", 0.5215, 0.7282, 0.5947], ["O", 0.2268, 0.2329, 0.6546], ["Si", 0.4633, 0.0273, 0.8306], ["O", 0.4449, 0.9452, 0.4558], ["Si", 0.1404, 0.7242, 0.5591], ["O", 0.5138, 0.4953, 0.9056], ["O", 0.0517, 0.6774, 0.9694], ["O", 0.3084, 0.2956, 0.566], ["Ga", 0.6252, 0.6052, 0.9224], ["Si", 0.1218, 0.7424, 0.9341], ["O", 0.9121, 0.6426, 0.6505], ["Ga", 0.8087, 0.5736, 0.5575], ["O", 0.5573, 0.9313, 0.8473], ["O", 0.6954, 0.1633, 0.6025], ["Si", 0.7548, 0.2306, 0.64], ["O", 0.0386, 0.0631, 0.4679], ["O", 0.9197, 0.238, 0.8646], ["Si", 0.7028, 0.0806, 0.7156], ["Ga", 0.7442, 0.6451, 0.6482], ["O", 0.0408, 0.4338, 0.7378], ["Si", 0.6441, 0.1076, 0.9378], ["O", 0.4694, 0.1943, 0.6078], ["Si", 0.2917, 0.2005, 0.8689], ["Si", 0.5556, 0.6268, 0.4886], ["O", 0.5387, 0.13, 0.8076], ["Si", 0.5643, 0.4732, 0.7751], ["O", 0.9201, 0.05, 0.9172], ["O", 0.4253, 0.858, 0.9034], ["O", 0.7888, 0.7802, 0.7431], ["O", 0.597, 0.637, 0.9786], ["O", 0.2489, 0.1559, 0.4601], ["O", 0.0827, 0.6907, 0.6038], ["Si", 0.1898, 0.5378, 0.8865], ["O", 0.5437, 0.435, 0.7292], ["O", 0.8641, 0.293, 0.5387], ["O", 0.7654, 0.1343, 0.6761], ["Ga", 0.1971, 0.1822, 0.5677], ["O", 0.6506, 0.1891, 0.7421], ["Ga", 0.5593, 0.579, 0.5798], ["O", 0.2631, 0.0546, 0.5982], ["O", 0.4173, 0.857, 0.7341], ["O", 0.5027, 0.4291, 0.5741], ["O", 0.5773, 0.1355, 0.5379], ["O", 0.2198, 0.9118, 0.4724], ["O", 0.8602, 0.7246, 0.5686], ["O", 0.8213, 0.5048, 0.5096], ["O", 0.4381, 0.8576, 0.9826], ["Si", 0.9096, 0.4411, 0.7561], ["Si", 0.2422, 0.3744, 0.657], ["Si", 0.5758, 0.1079, 0.5861], ["O", 0.3707, 0.9545, 0.8024], ["O", 0.6245, 0.978, 0.9186], ["O", 0.0471, 0.8067, 0.5341], ["O", 0.4873, 0.8429, 0.6601], ["Si", 0.3532, 0.8688, 0.9446], ["O", 0.21, 0.6488, 0.4635], ["O", 0.6152, 0.3553, 0.7978], ["Si", 0.1642, 0.546, 0.4925], ["O", 0.361, 0.3197, 0.885], ["Si", 0.3815, 0.3958, 0.48], ["O", 0.8987, 0.3887, 0.8016], ["O", 0.9998, 0.8984, 0.7174], ["O", 0.0072, 0.1925, 0.7959], ["Si", 0.5755, 0.2188, 0.4987], ["O", 0.9674, 0.9035, 0.7865], ["O", 0.7051, 0.0932, 0.9807], ["O", 0.3692, 0.3988, 0.6352], ["O", 0.1981, 0.2831, 0.7576], ["O", 0.2564, 0.7973, 0.5669], ["Si", 0.4687, 0.9334, 0.6968], ["O", 0.0655, 0.8741, 0.9271], ["O", 0.6352, 0.9135, 0.4977], ["Si", 0.9227, 0.8495, 0.553], ["O", 0.6555, 0.5884, 0.7743], ["Ga", 0.6792, 0.4091, 0.7029], ["O", 0.2841, 0.5104, 0.9234], ["O", 0.4478, 0.5094, 0.7995], ["O", 0.8009, 0.0085, 0.7409], ["O", 0.8096, 0.9812, 0.4482], ["O", 0.715, 0.5905, 0.6991], ["O", 0.6286, 0.7475, 0.8962], ["O", 0.8172, 0.3752, 0.7276], ["Si", 0.6408, 0.2164, 0.79], ["O", 0.5276, 0.1867, 0.9446], ["O", 0.4481, 0.2827, 0.4981], ["O", 0.6188, 0.6194, 0.4442], ["O", 0.1962, 0.8406, 0.7619], ["O", 0.2587, 0.4371, 0.4981], ["O", 0.1929, 0.0615, 0.5283], ["O", 0.8794, 0.2743, 0.6212], ["Si", 0.1756, 0.0472, 0.4789], ["Si", 0.0853, 0.9278, 0.7576], ["Si", 0.5733, 0.8353, 0.6213], ["O", 0.9357, 0.4682, 0.5833], ["Si", 0.9932, 0.9759, 0.95], ["O", 0.7072, 0.7989, 0.6371], ["O", 0.0743, 0.0726, 0.9764], ["O", 0.1472, 0.0558, 0.7628], ["Si", 0.1812, 0.4173, 0.7427], ["O", 0.969, 0.2648, 0.9357], ["O", 0.8525, 0.3405, 0.4548], ["Si", 0.939, 0.3187, 0.5796], ["O", 0.7382, 0.1874, 0.911], ["O", 0.4323, 0.9428, 0.5345], ["Si", 0.7575, 0.6396, 0.7445], ["O", 0.0431, 0.4892, 0.477], ["O", 0.4691, 0.5119, 0.4783], ["O", 0.2844, 0.9922, 0.9493], ["O", 0.1169, 0.6571, 0.895], ["O", 0.7702, 0.1894, 0.809], ["Ga", 0.3303, 0.118, 0.6429], ["O", 0.2586, 0.7603, 0.9455], ["O", 0.2311, 0.5202, 0.7715], ["O", 0.7965, 0.7625, 0.4726], ["O", 0.1037, 0.4209, 0.8878], ["O", 0.6258, 0.6058, 0.5295], ["O", 0.9471, 0.9112, 0.5969], ["Si", 0.1037, 0.3066, 0.9173], ["O", 0.5684, 0.9707, 0.6009], ["Si", 0.8782, 0.1832, 0.9064], ["O", 0.3789, 0.0369, 0.6847], ["O", 0.1739, 0.1956, 0.8979], ["O", 0.2521, 0.4283, 0.7015], ["O", 0.1516, 0.5973, 0.538], ["O", 0.847, 0.9314, 0.5247], ["Si", 0.3361, 0.8436, 0.7738], ["O", 0.1577, 0.3325, 0.9611], ["Si", 0.1461, 0.1817, 0.7861], ["O", 0.6761, 0.3407, 0.6548], ["Si", 0.4142, 0.3356, 0.5943], ["Ga", 0.2882, 0.9479, 0.5555], ["O", 0.3871, 0.094, 0.866], ["O", 0.0631, 0.2591, 0.5741], ["O", 0.3707, 0.3743, 0.4319], ["Ga", 0.0269, 0.5432, 0.6215], ["O", 0.7097, 0.5571, 0.6031], ["O", 0.3978, 0.3763, 0.9659], ["Si", 0.4018, 0.4209, 0.9175], ["Si", 0.8955, 0.2532, 0.8171], ["Ga", 0.9453, 0.7751, 0.6228], ["O", 0.754, 0.5208, 0.94], ["O", 0.8807, 0.5812, 0.7577], ["Si", 0.7714, 0.8979, 0.4848], ["O", 0.9039, 0.904, 0.9814], ["O", 0.4753, 0.7434, 0.4923], ["O", 0.5968, 0.9903, 0.7065], ["O", 0.6111, 0.1569, 0.4543], ["Si", 0.8083, 0.3671, 0.5021], ["Si", 0.564, 0.8728, 0.8921], ["O", 0.2651, 0.5536, 0.8463], ["O", 0.1331, 0.4416, 0.6364], ["Si", 0.3236, 0.5775, 0.8027]]}, "definitions": "The barrier for holes is the channel's valence edge less the insulator's, and that for electrons is the insulator's conduction edge less the channel's. By our own rule, the glass's valence edge passes over one filled level for every 20 anions, which in oxides usually puts it 0.2 to 0.7 eV under the highest, and with nitrogen can put it further. Its conduction edge passes over up to as many empty levels that are spread over fewer than ten atoms.", "run_times": ["r²SCAN and HSE06 on the channel's crystal in our DFT code (8 atoms): 46 s on 16 vCPUs (Intel Xeon).", "melt, quench and vibrations of the glass with PET-MAD, 6 runs (116 atoms): 928 to 2,333 s each on 4 vCPUs (AMD EPYC, Intel Xeon).", "r²SCAN relaxation of the glass in our DFT code, 6 runs (116 atoms): 116 to 770 s each on 16 vCPUs (AMD EPYC, Intel Xeon).", "levels of the glass in our DFT code, once with HSE06 and twice with dielectric-dependent PBE0, 6 runs (116 atoms): 387 to 1,150 s each on 16 vCPUs (AMD EPYC, Intel Xeon).", "melt and quench of the insulator on the channel with PET-MAD, 10 runs (245 atoms): 546 to 1,340 s each on 16 vCPUs (AMD EPYC, Intel Xeon).", "r²SCAN relaxation of the stack in our DFT code, 10 runs (245 atoms): 225 to 753 s each on 16 vCPUs (AMD EPYC, Intel Xeon)."]}